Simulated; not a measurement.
{"title": "A matched pair for the selective deposition of Mo: Mo(CO)₆, with no inhibitor, on nitrided Si and on SiO₂", "precursor": "Mo(CO)₆ [hexacarbonylmolybdenum]", "co-reactant": "H₂ [hydrogen]", "series": ["Selective deposition: Mo(CO)₆ [hexacarbonylmolybdenum], with no inhibitor, on two surfaces. The first is each member in turn, and the second is amorphous SiO₂ with 4.1 OH per nm²", "Selective deposition: each precursor, with no inhibitor, on two surfaces. The first is Si(100)-(2×1), with one NH₂ and one H on each dimer, and every NH₂ on the same side of the row, and the second is amorphous SiO₂ with 4.1 OH per nm²"], "method": "Plane-wave PAW DFT, on periodic slabs. Learned potentials quenched any glass and proposed the poses and paths, and r²SCAN+rVV10 refined the lowest, so it gives the structures, bond lengths and charges. The other functionals' energies are single points on those structures, with hybrids only where the slab has a gap. A lower pose or path may exist, and only a few sorts of first reaction were searched.", "known_errors": "Such calculations failed our test of whether they predict a measured selectivity. A kinetic rule, which we fixed beforehand, turned their energies into a call of growth on one surface, on the other, or with no selectivity. It was right for 22 of 50 published cases (44%), where always saying “no selectivity” is right for 25. Of the 25 selective cases it got 6 and had 3 backwards, and it called 9 of the other 25 selective. Where all the functionals agreed it was right for 19 of 38. On 24 further cases it got 11, as does that same guess. This tests the slabs, the energies and that rule together, and says nothing of any one energy's accuracy. The simpler comparisons of rates that are given here weren't tested themselves, and neither they nor the methods' agreement should be read as a forecast of whether or where a film grows. Each surface is one small, ideal patch, which is taken to stay as it is. A rate is that of the most reactive site that was found, however scarce, so a face with few such sites can seem as reactive as one with many. Steps, grain boundaries, dirt, later reactions, the precursor's decomposition in the gas and the growth of nuclei are left out, so a ratio of first steps' rates isn't a film's selectivity. This method's transition states missed our check against measurements: r²SCAN+rVV10 put 18 of 19, mostly of small molecules on silicon and metals, lower against the gas than experiments do, and was off by 0.38 eV on average (76% of their mean size, or 3.7 decades in a rate at 250 °C), and rev-vdW-DF2 by 0.30 eV (59%). A second check judged r²SCAN+rVV10's mean errors by pass marks that we fixed beforehand. Its measurements are mostly of small molecules, and its desorptions mostly of weakly bound ones, near 200 K. The 55 free-energy barriers to desorption from metals were 22% off, mostly too high, which passes, but is no better than guessing one value for all (rev-vdW-DF2 was 30% off, mostly too low, and misses). Without Au and Ag r²SCAN+rVV10's error is 32%, which would miss. The 31 on bare oxides and graphite were 18% off, which passes (rev-vdW-DF2 was 29% off, and misses). The 20 prefactors of desorption were 1.5 decades off, mostly too high, which only just passes, but is no better than guessing one value for all. The 16 free-energy barriers to a first reaction on metals were 26% off, mostly too low, which misses (rev-vdW-DF2 was 26% off, mostly too low, and misses). The 14 free-energy barriers to a layer's decomposition on metals were 51% off, mostly too high, which misses, and is no better than guessing one value for all (rev-vdW-DF2 was 50% off, and misses). The worst was four times too high, in a perfect layer that left its fragments no free site, and 3 more layers gave no value. The 10 chances that a precursor reacts at a collision were 4.2 decades off, too high in 8, which misses, and is no better than guessing one value for all (rev-vdW-DF2 was 4.0 decades off, too high in 8, and misses). About half of those references are our estimates from the dose that saturates a face, whereas the calculation is for its best site. The 12 chances that H₂ or CH₄ reacts at a collision with a metal were 1.6 decades off, too high in 12, which passes (rev-vdW-DF2 was 1.0 decades off, too high in 10, and passes). The 43 full layers' densities were 27% off, which misses. On metals the outcome was right for 42 of 43 molecules that react on heating, and 18 of 27 that leave whole, which misses. Another 5 of its slowest cases hadn't ended. No rate was checked for a precursor of Mo, Ru or Hf, on a native oxide, or for any precursor on a layer. The SiO₂ slab isn't in its lowest form. The values here count from the slab as it was prepared, unless they say otherwise.", "definitions": "Energies are electronic ones, in eV, with no zero-point term. A binding energy, a top and a reaction energy count from the surface and the molecule apart, and are negative where they lie lower. A reaction's top is its highest saddle, or what stands in for one, and its products may lie higher still. Its barrier is that top above the whole molecule's bound state, as it's given. No barrier was searched between that state and the gas or a path's start, so the desorption barrier is taken as the binding's size. A reaction's values are those of the site where its path was followed, and its product may lie lower at another. A table of the fastest reaction's rates takes each method's own fastest at each temperature. A star marks what is bound to the surface, and ·H a molecule or ligand that has taken up a hydrogen.", "rates": {"about": "Rates are by transition-state theory, from each named method's energies on r²SCAN+rVV10's structures, with a value for each temperature. The spread is the range of the methods' logarithms. rev-vdW-DF2 and optB88-vdW are close kin, so their agreement shows little. Gases are ideal, with their translation, rigid rotation, symmetry number and spin. Calculated vibrations are r²SCAN+rVV10's harmonic ones, of the whole molecule and of the surface's light atoms that it engages. A small imaginary one counts as real, and any under 50 cm⁻¹ is raised to that. Estimated vibrations come from a rule of ours, which turns a gas's rigid motions into soft vibrations and is fitted to calculated ones, so their prefactors are only typical ones. On 919 calculated states, most of them outside that fit, it misses the free energy's thermal part by 12% on average (about 13-fold in a rate at 280 °C), and by far more with bulky ligands, so it's shifted to match a like calculated state where there is one. Every site is taken to cover 0.2 nm², to match the calculated one, to ignore its neighbours and to trap each molecule that strikes it while it's empty. Desorption follows from that by detailed balance. “At once” marks a constant over kT/h, about 10¹³ s⁻¹, where this theory fails and no spread is given. A reaction's rate is how fast an unreacted site is converted for good, if that were its only reaction. A product can fall back until its by-product leaves, or until a further step uses it up, which is assumed to take a second. Only the time that a site spends unreacted is counted, so a rate can exceed that step's. The rate includes the wait for a molecule, so it can't exceed the collisions, and methods that all reach that limit may still differ on the barrier. Tunnelling, other conformers and a weakly bound molecule's free gliding are left out, so the spread isn't the whole error. These are single steps on an ideal face, and not rates of growth.", "celsius": [150, 250, 350], "pressures_Pa": {"precursor": 10, "co-reactant": 100}}, "surfaces": {"nitrided Si": {"is": "Si(100)-(2×1), with one NH₂ and one H on each dimer, and every NH₂ on the same side of the row", "slab's_band_edges_from_the_vacuum_eV": {"r²SCAN+rVV10": {"highest_filled": -4.52, "lowest_empty": -3.01}, "HSE06-D3(BJ)": {"highest_filled": -4.82, "lowest_empty": -2.86}}}, "SiO₂": {"is": "amorphous SiO₂ with 4.1 OH per nm²", "note": "This is one patch of 1.5 nm² of one glass, whose sites differ from each other and from other patches'. It has strained small rings, and hollows about 5 Å deep.", "slab's_band_edges_from_the_vacuum_eV": {"r²SCAN+rVV10": {"highest_filled": -8.15, "lowest_empty": -1.93}, "HSE06-D3(BJ)": {"highest_filled": -9.09, "lowest_empty": -1.75}}}}, "precursor_on_the_clean_surfaces": {"nitrided Si": {"cell": "1.18 nm², 88 atoms before the gas, 2×2 k-points and 540 eV", "whole_molecule": {"held_by": "no bond or hydrogen bond, going by distances", "shortest_distances_Å": {"its O to the face's Si": 3.03}, "binding_energy_eV": {"r²SCAN+rVV10": -0.49, "rev-vdW-DF2": -0.41, "optB88-vdW": -0.62, "HSE06-D3(BJ)": -0.6, "ωB97M-V": -0.59, "spread": "0.21 eV (43%)"}, "vibrations": "calculated", "desorption": {"log10_rate_constant_per_second": {"r²SCAN+rVV10": [12.4, "at once", "at once"], "rev-vdW-DF2": ["at once", "at once", "at once"], "optB88-vdW": [10.9, 12.1, 12.9], "HSE06-D3(BJ)": [11.1, 12.3, 13.0], "ωB97M-V": [11.3, 12.4, 13.1]}}}, "fastest_reaction_by_r²SCAN+rVV10_at_250_C": {"equation": "Mo(CO)₆ → Mo(CO)₅* + CO", "sort": "loss of its CO to the gas", "lengths_at_its_top_Å": {"Mo–C, parting": 2.67, "Mo–N, forming": 2.92}, "barrier_eV": {"r²SCAN+rVV10": 1.35, "rev-vdW-DF2": 1.3, "optB88-vdW": 1.32, "HSE06-D3(BJ)": 1.4, "ωB97M-V": 1.47, "spread": "0.17 eV (13%)"}, "top_eV": {"r²SCAN+rVV10": 0.86, "rev-vdW-DF2": 0.89, "optB88-vdW": 0.7, "HSE06-D3(BJ)": 0.8, "ωB97M-V": 0.89, "spread": "0.19 eV (22%)"}, "reaction_energy_with_the_by_product_in_the_gas_eV": {"r²SCAN+rVV10": 0.3, "rev-vdW-DF2": 0.34, "optB88-vdW": 0.17, "HSE06-D3(BJ)": 0.16, "ωB97M-V": 0.16, "spread": "0.18 eV (60%)"}, "desorption_barrier_of_the_by_product_eV": {"r²SCAN+rVV10": 0.15, "rev-vdW-DF2": 0.13, "optB88-vdW": 0.19, "HSE06-D3(BJ)": 0.17, "ωB97M-V": 0.16, "spread": "0.06 eV (40%)"}, "vibrations": "calculated", "log10_prefactor_per_second_at_250_C": 13.0}, "log10_rate_of_the_fastest_reaction_per_site_per_second": {"r²SCAN+rVV10": [-11.2, -9.1, -7.6], "rev-vdW-DF2": [-11.6, -9.4, -7.9], "optB88-vdW": [-9.3, -7.6, -6.4], "HSE06-D3(BJ)": [-10.6, -8.6, -7.2], "ωB97M-V": [-11.5, -9.4, -7.9], "spread": [2.3, 1.8, 1.5]}, "other_reactions": [{"equation": "Mo(CO)₆ → MoC₆O₆(NH₂)*, with what it took from the face in brackets", "doubts": ["Some of these results are doubtful; see the notes after them."], "r²SCAN+rVV10": {"top_eV": 0.69, "reaction_energy_eV": -0.22}, "notes_on_the_results": {"doubts": ["At 250 °C its product mostly falls back.", "Its reaction energy is that of a lower form of the product, to which no way was calculated."]}}]}, "SiO₂": {"cell": "1.45 nm², 101 atoms before the gas, 1×1 k-points and 540 eV", "whole_molecule": {"held_by": "2 hydrogen bonds between its O and the face's H", "shortest_distances_Å": {"its O to the face's H": 1.9}, "bader_charge_of_the_bound_molecule_e": 0.0, "binding_energy_eV": {"r²SCAN+rVV10": -0.76, "rev-vdW-DF2": -0.64, "optB88-vdW": -0.95, "HSE06-D3(BJ)": -0.89, "ωB97M-V": -0.78, "spread": "0.31 eV (41%)"}, "vibrations": "calculated", "desorption": {"log10_prefactor_per_second_at_250_C": 17.6, "log10_rate_constant_per_second": {"r²SCAN+rVV10": [9.9, 11.4, 12.3], "rev-vdW-DF2": [11.3, 12.5, "at once"], "optB88-vdW": [7.5, 9.5, 10.8], "HSE06-D3(BJ)": [8.3, 10.1, 11.3], "ωB97M-V": [9.6, 11.1, 12.2], "spread": [3.8, 3.0, null]}}}, "fastest_reaction_by_r²SCAN+rVV10_at_250_C": {"equation": "Mo(CO)₆ → Mo(CO)₅* + CO", "sort": "loss of its CO to the gas", "lengths_at_its_top_Å": {"Mo–C, parting": 3.02, "Mo–O, forming": 2.88}, "barrier_eV": {"r²SCAN+rVV10": 1.13, "rev-vdW-DF2": 1.16, "optB88-vdW": 1.09, "HSE06-D3(BJ)": 1.14, "ωB97M-V": 0.99, "spread": "0.17 eV (15%)"}, "top_eV": {"r²SCAN+rVV10": 0.37, "rev-vdW-DF2": 0.52, "optB88-vdW": 0.14, "HSE06-D3(BJ)": 0.25, "ωB97M-V": 0.22, "spread": "0.38 eV (103%)"}, "reaction_energy_with_the_by_product_in_the_gas_eV": {"r²SCAN+rVV10": 0.25, "rev-vdW-DF2": 0.41, "optB88-vdW": 0.06, "HSE06-D3(BJ)": 0.16, "ωB97M-V": 0.05, "spread": "0.36 eV (144%)"}, "desorption_barrier_of_the_by_product_eV": {"r²SCAN+rVV10": 0.11, "rev-vdW-DF2": 0.09, "optB88-vdW": 0.14, "HSE06-D3(BJ)": 0.12, "ωB97M-V": 0.11, "spread": "0.05 eV (45%)"}, "vibrations": "calculated", "log10_prefactor_per_second_at_250_C": 13.3}, "log10_rate_of_the_fastest_reaction_per_site_per_second": {"r²SCAN+rVV10": [-5.7, -4.7, -4.0], "rev-vdW-DF2": [-7.4, -6.1, -5.2], "optB88-vdW": [-2.9, -2.5, -2.1], "HSE06-D3(BJ)": [-4.2, -3.5, -3.0], "ωB97M-V": [-3.8, -3.2, -2.7], "spread": [4.5, 3.6, 3.1]}}}, "co_reactant_on_what_the_precursor_leaves_at_250_C": {"SiO₂": {"the_fragment": "It's the product of Mo(CO)₆ → Mo(CO)₅* + CO. The fragment is taken as given. By r²SCAN+rVV10 at 250 °C and 10 Pa it forms at 10^-4.7 s⁻¹ for each site. An atom that is called the face's may be the fragment's.", "cell": "1.45 nm², 112 atoms before the gas, 1×1 k-points and 540 eV", "doubts": ["Some of these results are doubtful; see the notes after them."], "whole_molecule": {"held_by": "no bond or hydrogen bond, going by distances", "shortest_distances_Å": {"its H to the face's Si": 3.43}, "bader_charge_of_the_bound_molecule_e": 0.0, "binding_energy_eV": {"r²SCAN+rVV10": -0.07, "rev-vdW-DF2": -0.12, "optB88-vdW": -0.1, "HSE06-D3(BJ)": -0.1, "ωB97M-V": -0.05, "spread": "0.07 eV"}, "vibrations": "calculated", "desorption": {"log10_prefactor_per_second_at_250_C": 11.3, "log10_rate_constant_per_second": {"r²SCAN+rVV10": [11.5, 11.5, 11.5], "rev-vdW-DF2": [10.9, 11.0, 11.0], "optB88-vdW": [11.2, 11.2, 11.2], "HSE06-D3(BJ)": [11.1, 11.2, 11.2], "ωB97M-V": [11.7, 11.7, 11.6], "spread": [0.8, 0.7, 0.6]}}}, "fastest_reaction_by_r²SCAN+rVV10_at_250_C": {"equation": "Mo(CO)₅* + H₂ → Mo(CO)₅(H₂), which leaves the face", "sort": "displacement of the whole fragment from the face", "lengths_at_its_top_Å": {"Mo–O, parting": 3.05, "Mo–H, forming": 2.65}, "barrier_eV": {"r²SCAN+rVV10": 0.42, "rev-vdW-DF2": 0.44, "optB88-vdW": 0.45, "HSE06-D3(BJ)": 0.39, "ωB97M-V": 0.41, "spread": "0.06 eV (14%)"}, "top_eV": {"r²SCAN+rVV10": 0.35, "rev-vdW-DF2": 0.31, "optB88-vdW": 0.36, "HSE06-D3(BJ)": 0.29, "ωB97M-V": 0.36, "spread": "0.07 eV (20%)"}, "reaction_energy_with_the_by_product_in_the_gas_eV": {"r²SCAN+rVV10": 0.83, "rev-vdW-DF2": 0.69, "optB88-vdW": 1.06, "HSE06-D3(BJ)": 0.88, "ωB97M-V": 0.79, "spread": "0.37 eV (45%)"}, "desorption_barrier_of_the_by_product_eV": {"r²SCAN+rVV10": 0.82, "rev-vdW-DF2": 0.72, "optB88-vdW": 0.97, "HSE06-D3(BJ)": 0.97, "ωB97M-V": 0.81, "spread": "0.25 eV (30%)"}, "vibrations": "calculated", "log10_prefactor_per_second_at_250_C": 10.7}, "log10_rate_of_the_fastest_reaction_per_site_per_second": {"r²SCAN+rVV10": [0.0, 1.2, 1.9], "rev-vdW-DF2": [0.7, 1.6, 2.2], "optB88-vdW": [-2.5, -0.1, 1.4], "HSE06-D3(BJ)": [-0.3, 1.5, 2.3], "ωB97M-V": [0.1, 1.2, 1.9], "spread": [3.2, 1.7, 0.9]}, "other_reactions": [{"equation": "Mo(CO)₅* + H₂ → Mo(CO)₄(H₂)* + CO", "doubts": ["Some of these results are doubtful; see the notes after them."], "r²SCAN+rVV10": {"top_eV": 1.08, "reaction_energy_with_the_by_product_in_the_gas_eV": 0.98}, "notes_on_the_results": {"doubts": ["Its saddle is DFT's version of a proposed path's top, and wasn't joined to the reactants and the product, so a higher one may lie on the way."]}}], "notes_on_the_results": {"doubts": ["D3's coefficients for Mo switch near these structures, by a step of about 0.08 eV for each such atom, so HSE06-D3(BJ)'s values are less sure."]}}}, "comparison": {"about": "These are calculated steps on ideal slabs, and no forecast of whether or where a film grows, even where the methods agree. A rule that we built on such steps called 22 of 50 published cases of selective deposition rightly (44%), where always saying “no selectivity” gets 25. What follows comes from the same states as the rates above. The precursor's uptake is how often an empty site gains it for at least a second. Where the bound molecule stays that long, every collision is assumed to count, less any that a calculated saddle before that state turns back. Otherwise it's the collisions times the chance of its likeliest reaction that leaves its central atom there. It has a range where a product can fall back or carry that atom off, or where the whole molecule, if it ignored its neighbours, would fill most sites but leaves within a second, as the further step that uses that state up takes a second or no time. Where r²SCAN+rVV10 has a by-product leave within that second, its calculated exit is the further step, and gives no range.", "log10_of_the_precursor's_uptake_on_nitrided Si_over_that_on_SiO₂": {"r²SCAN+rVV10": [-5.5, -4.4, -3.7], "rev-vdW-DF2": [-4.2, -3.3, -2.7], "optB88-vdW": [-6.4, -5.1, -4.2], "HSE06-D3(BJ)": [-6.3, -5.0, -4.2], "ωB97M-V": [-7.7, -6.2, -5.1], "spread": [3.5, 2.9, 2.4]}, "at_250_C": "By r²SCAN+rVV10, on nitrided Si the precursor is taken up by reacting (Mo(CO)₆ → Mo(CO)₅* + CO), at about 10^-9 s⁻¹. On SiO₂ the precursor is taken up by reacting (Mo(CO)₆ → Mo(CO)₅* + CO), at about 10^-5 s⁻¹. Its calculated uptake is at least tenfold faster on SiO₂ by all 5 methods. It's under 10^-4 s⁻¹ on both by r²SCAN+rVV10 and rev-vdW-DF2."}, "run_times": {"about": "Measured hours of all the calculations that this pair draws on, most of which other records share. A card is a GPU.", "programs": ["dft", "dft", "PET-MAD-S 1.6.0", "dft-python", "simple-dftd3 1.7"], "r²SCAN+rVV10": {"core_hours": 290.4}, "rev-vdW-DF2": {"core_hours": 9.87}, "optB88-vdW": {"core_hours": 9.06}, "HSE06-D3(BJ)": {"core_hours": 45.71, "card_hours": 0.04}, "ωB97M-V": {"core_hours": 160.02, "card_hours": 0.08}, "searches, and other runs": {"core_hours": 235.1, "card_hours": 0.11}}}